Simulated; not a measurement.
{"formula": "MgZn7O8", "space_group": "P3m1", "property": "a calculation that gave no result", "of": {"calculation": "a search for hops corrected by DFT", "settings": {"ion": "O", "by": "interstitial", "charge": 0, "directions": 3}}, "method": {"name": "a search for hops corrected by DFT, for the crystal as relaxed in r²SCAN", "program": "UPET 0.3.1, and the DFT code"}, "notes": ["The remaining notes are on the crystal's structure and ground state.", "The gap of an oxide of Zn, Cd, In or tetravalent Sn in r²SCAN is often half the real one."], "structure": {"cell": {"a": 6.478, "c": 5.199}, "sites": [["Mg", "1a", 0, 0, 0], ["Zn", "1b", "1/3", "2/3", 0.4987], ["Zn", "3d", 0.5007, 0.4993, 0.998], ["Zn", "3d", 0.8332, 0.1668, 0.5005], ["O", "1a", 0, 0, 0.3792], ["O", "1b", "1/3", "2/3", 0.8799], ["O", "3d", 0.5001, 0.4999, 0.3796], ["O", "3d", 0.8342, 0.1658, 0.8809]], "relaxed_in": "r²SCAN", "starting_structure": "a calculated one from the Materials Project"}, "ground_state": {"method": "r²SCAN", "program": "dft", "energy_above_hull_meV_per_atom": 12, "magnetic_order": "none"}, "notes_on_the_results": {"notes": ["No barrier is given for interstitial O in a neutral cell in all three directions, since one candidate hop's saddle wasn't reached or wasn't sought, and the learned potential's rough energy halfway along it, 0.81 eV in this supercell, leaves open that this hop gives a lower path, once 0.05 eV is allowed for that energy's error. The search ran in the learned potential PET-MAD, in a supercell of 48 atoms that repeats every 8.3 Å, with the crystal's lattice held. The supercell is neutral, but its interstitial may pass charge to the crystal's bands, and a real one may be charged. As the potential relaxes it, without DFT, the interstitial can rest in several forms. Form A is a pair of O atoms 1.51 Å apart that share one O1 site. Form B, which is 0.03 eV higher, is a pair of O atoms 1.51 Å apart that share one O4 site. Form C, which is 0.05 eV higher, is at (0.32, 0.09, 0.03), with 1 Zn at 1.91 Å, 1 Mg at 1.97 Å and 1 O at 1.49 Å. Form D, which is 0.05 eV higher, is at (0.04, 0.08, 0.51), with 2 Zn at 1.96 Å and 1 O at 1.47 Å. In r²SCAN, with the potential's correction for the cell's size, form A is the lowest, and form D is 0.02 eV higher, form B is 0.04 eV higher and form C is 0.06 eV higher. Energies are counted from the interstitial's lowest form, and the potential's values, with the same correction for the cell's size, are in brackets. Those values, all of the potential's other figures below and the lengths of the hops come from structures that the potential relaxed and DFT didn't. The interstitial's hops calculated in r²SCAN are one from form D to form C, in which 2 atoms move together, by 2.53 and 0.91 Å, with its saddle at 1.10 eV (1.19); one from form D to form C, in which 2 atoms move together, by 2.55 and 0.91 Å, at 1.10 eV (1.19); one from form A to form C, in which 3 atoms move, but not in step, by 2.50, 2.36 and 0.81 Å, at 1.20 eV (1.28); one from form D to form C, in which 2 atoms move, but not in step, by 2.94 and 2.36 Å, at 1.21 eV (1.27); one from form B to form B, in which 4 atoms move, but not in step, by 2.51, 2.50, 0.82 and 0.81 Å, at 1.25 eV (1.26); one from form D to form C, in which 2 atoms move together, by 2.60 and 0.84 Å, at 1.36 eV (1.38). For the lowest interstitial, the form that is 0.04 eV higher, the form that is 0.06 eV higher, the form that is 0.02 eV higher, the saddle at 1.10 eV, the saddle at 1.10 eV, the saddle at 1.20 eV, the saddle at 1.25 eV and the saddle at 1.21 eV, DFT's energy is that of a structure which the potential relaxed and DFT didn't. The potential's own energies, on structures that it relaxed and DFT didn't, give 1.27 eV. Taken as they stand, DFT's give a path in all three directions at 1.20 eV, which includes −0.01 eV for the cell's size, from structures that the potential relaxed and DFT didn't. That figure is at best an upper limit, and doesn't count as a value. The path also needs 1 other kind of hop, with a lower saddle, which only the potential calculated. For such a defect a potential can be much farther from DFT than for a simple ion in a salt. In the supercell the potential has 1.26 eV for the saddle that limits its own easiest path, and on the same structures, with no atom moved, a second potential, PET-OMat, has 1.00 eV."]}, "run_times": {"this_calculation": ["The learned potential PET-MAD, relaxations and nudged elastic bands for an interstitial's hops, then single points of the smaller cell in PET-OMat (49 atoms, at least 32 paths, minima and saddles relaxed again with 193 atoms): 4.6 h on 16 vCPUs (AMD EPYC).", "The learned potential PET-MAD, finite-difference Hessian to precondition DFT's steps, 10 runs (49 atoms): 28 to 42 s each on 4 vCPUs (AMD EPYC), summing to 6.2 min.", "r²SCAN single point, 11 runs (49 atoms, 1 k-point, spin-polarised): 17 to 23 s each on 4 vCPUs (AMD EPYC), summing to 3.6 min.", "Together these used 74 vCPU-hours."]}}